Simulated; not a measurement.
{"formula": "Sc2PtGe", "space_group": "P2_1/m", "property": "Bader charges", "method": {"name": "r²SCAN, with Bader's analysis of the density", "program": "our DFT code", "known_error": "In our tests on over 100 crystals, our DFT code's and VASP's mean charges of an element differed by 0.01 e in the median, and by about 0.3 e at most, in perchlorates, where our DFT code's match a calculation with all the electrons."}, "notes": ["A Bader charge is not an oxidation state: in a salt it's usually smaller, and in an alloy it also counts how the atoms share the space.", "Our own script averages the atoms' charges, and gives any maximum of the density on a bond between two like atoms of a non-metal or metalloid to those atoms.", "Electrons between the atoms, as in an electride, count as an atom's unless the density has a maximum there.", "The values leave out spin–orbit coupling."], "values": {"mean_charges_e": {"Sc": 1.63, "Pt": -2.0, "Ge": -1.26}, "mean_basin_volumes_Å3": {"Sc": 11.2, "Pt": 28.5, "Ge": 25.5}}, "structure": {"cell": {"a": 5.446, "b": 4.182, "c": 7.156, "beta": 110.39}, "sites": [["Sc", "2e", 0.2041, 0.25, 0.4401], ["Sc", "2e", 0.2291, 0.25, 0.9139], ["Pt", "2e", 0.6489, 0.25, 0.2922], ["Ge", "2e", 0.6855, 0.25, 0.7912]], "relaxed_in": "r²SCAN", "starting_structure": "a calculated one from the Open Quantum Materials Database"}, "ground_state": {"method": "r²SCAN", "program": "our DFT code", "energy_above_hull_meV_per_atom": 0, "magnetic_order": "none"}, "run_times": {"this_property": ["Our DFT code, r²SCAN single point with Bader charges (8 atoms, 560 k-points): 13 s on 16 vCPUs (AMD EPYC)."]}}